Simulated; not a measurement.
{"formula": "CaZn2Sb2", "space_group": "P-3m1", "property": "phonon spectrum", "method": {"name": "harmonic phonons by finite displacements in r²SCAN+rVV10", "program": "The DFT code for the forces and phonopy 4.13 for the interpolation, with our own scripts for the force constants and sums", "known_error": "In our tests of r²SCAN on insulators without moments, the highest optical frequency at Γ, without any longitudinal shift, was typically 1.3% from the measured one (91 crystals) and the entropy at 298 K 1.2% (62), with nine in ten within about 6 and 4%, but one soft polar mode was 30% too low."}, "notes": ["The force constants are from frozen waves at 8 distinct wavevectors, on a superlattice that is at least 14 Å across. The softest waves were calculated again with more k-points.", "The band gap in r²SCAN+rVV10 is too small for Born charges, so the LO–TO splitting is left out near Γ, and the top of each band of modes may be too low. So may the highest frequency, and any gap between the bands may be too wide or not be real.", "The sums over the modes are given whether or not the crystal survives to each temperature, and leave out anharmonicity and thermal expansion.", "An instability between the calculated wavevectors could be missed, as could a weak one to a uniform strain.", "The Debye temperature is that of a Debye spectrum with the same mean frequency, and can lie far from the usual one, which rests on the sound waves.", "The dispersion's lines are in the reciprocal axes of the conventional cell, and run from Γ up to the wave that doubles the primitive cell. A point with * is interpolated, which is least sure for the lowest branches, and can make a real mode imaginary. Without the LO–TO splitting, its longitudinal modes may be too low at ζ = 0, and any interpolated point is less sure.", "The values leave out spin–orbit coupling.", "The remaining notes are on the crystal's structure and ground state.", "With spin–orbit coupling a gap in r²SCAN+rVV10 is usually too narrow, so it needn't be nearer the real one than the gap without."], "caution": "Some of these results are doubtful; see the notes after them.", "values": {"has_imaginary_modes": null, "highest_frequency_cm-1": 217, "optical_frequencies_at_gamma_cm-1": [45, 45, 101, 138, 138, 142, 144, 172, 172, 173, 173, 191], "frequencies_at_zone_boundary_cm-1": {"A": [9, 9, 49, 49, 69, 100, 117, 138, 138, 165, 165, 174, 179, 179, 217], "L": [36, 40, 64, 72, 91, 119, 120, 134, 145, 163, 168, 171, 176, 177, 192], "M": [43, 52, 56, 65, 102, 105, 118, 139, 157, 160, 163, 170, 178, 180, 189]}, "dispersion_cm-1": {"(ζ, 0, 0)": {"ζ = 0": [0, 0, 0, 45, 45, 101, 138, 138, 142, 144, 172, 172, 173, 173, 191], "ζ = 1/8*": [20, 25, 47, 49, 61, 98, 129, 136, 139, 154, 168, 175, 177, 181, 186], "ζ = 1/4": [40, 42, 58, 71, 78, 104, 120, 135, 136, 161, 166, 166, 177, 180, 201], "ζ = 3/8*": [44, 54, 58, 66, 86, 113, 125, 136, 139, 163, 164, 168, 178, 180, 198], "ζ = 1/2": [43, 52, 56, 65, 102, 105, 118, 139, 157, 160, 163, 170, 178, 180, 189]}, "(ζ, ζ, 0)": {"ζ = 0": [0, 0, 0, 45, 45, 101, 138, 138, 142, 144, 172, 172, 173, 173, 191], "ζ = 1/6*": [42, 60, 67, 71, 75, 107, 120, 126, 146, 158, 163, 174, 174, 181, 198], "ζ = 1/4": [52, 59, 61, 81, 95, 109, 121, 134, 144, 161, 165, 172, 173, 180, 187], "ζ = 1/3*": [54, 54, 56, 85, 106, 106, 135, 135, 137, 160, 160, 172, 172, 181, 181], "ζ = 1/2": [43, 52, 56, 65, 102, 105, 118, 139, 157, 160, 163, 170, 178, 180, 189]}, "(0, 0, ζ)": {"ζ = 0": [0, 0, 0, 45, 45, 101, 138, 138, 142, 144, 172, 172, 173, 173, 191], "ζ = 1/8*": [3, 3, 24, 46, 46, 100, 138, 138, 139, 147, 170, 170, 175, 175, 196], "ζ = 1/4*": [6, 6, 46, 47, 47, 100, 130, 138, 138, 159, 168, 168, 177, 177, 206], "ζ = 3/8*": [8, 8, 49, 49, 62, 100, 121, 138, 138, 166, 166, 170, 178, 178, 214], "ζ = 1/2": [9, 9, 49, 49, 69, 100, 117, 138, 138, 165, 165, 174, 179, 179, 217]}}, "density_of_states": {"bin_width_cm-1": 20, "percent_of_modes": [0, 2, 14, 11, 6, 9, 11, 12, 23, 11, 0]}, "mean_frequency_cm-1": 124, "mean_frequency_by_element_cm-1": {"Ca": 150, "Zn": 120, "Sb": 115}, "debye_temperature_of_the_mean_frequency_K": 238, "widest_gap_cm-1": 0, "zero_point_energy_meV_per_atom": 23.0, "vibrational_free_energy_meV_per_atom": {"50 K": 22, "100 K": 16, "200 K": -10, "298 K": -47, "600 K": -205, "1000 K": -474}, "vibrational_entropy_J_per_K_mol_atoms": {"50 K": 6.3, "100 K": 16.7, "200 K": 31.5, "298 K": 40.9, "600 K": 58.1, "1000 K": 70.7}, "isochoric_heat_capacity_J_per_K_mol_atoms": {"50 K": 10.6, "100 K": 18.9, "200 K": 23.1, "298 K": 24.1, "600 K": 24.7, "1000 K": 24.9}, "isochoric_specific_heat_at_298_K_J_per_g_K": 0.291, "mean_on_site_force_constant_N_per_m": {"Ca": 56, "Zn": 64, "Sb": 115}, "rms_displacement_along_one_axis_at_298_K_Å": null, "rms_displacement_along_one_axis_at_0_K_Å": null, "rms_displacement_by_axis_at_298_K_Å": null}, "measured": ["Measured: Debye temperature 234 K (trigonal CaAl2Si2 type, calorimetric, specific heat)."], "structure": {"cell": {"a": 4.42, "c": 7.413}, "sites": [["Ca", "1a", 0, 0, 0], ["Zn", "2d", "1/3", "2/3", 0.3684], ["Sb", "2d", "1/3", "2/3", 0.7422]], "relaxed_in": "r²SCAN+rVV10", "starting_structure": "a measured one from the Crystallography Open Database"}, "ground_state": {"method": "r²SCAN+rVV10", "program": "dft", "energy_above_hull_meV_per_atom": 0, "magnetic_order": "none"}, "notes_on_the_results": {"notes": ["With so small a gap the electrons are smeared by 0.15 eV, as a metal's are, which can put some of them across it.", "The zone's boundary is listed only where a wave doubles the cell. The softest mode there has 60% of its kinetic energy on Sb and 30% on Zn, and moves the atoms mostly perpendicular to c.", "The spectrum has no gap wider than 6 cm⁻¹.", "A mode at Γ or on the zone's boundary is too soft, beside the calculation's noise, to be sure of its frequency or that it's real, so the displacements are unsettled and may be far off, and the sums at 50 to 200 K are less sure than the rest.", "The remaining notes are on the crystal's structure and ground state.", "In r²SCAN+rVV10, a gap as narrow as this crystal's is often half the real one, or less."]}, "run_times": {"this_property": ["r²SCAN+rVV10 single point, 16 runs: from 13 s (5 atoms, 2,560 k-points) to 2.2 min (10 atoms, 1,280 k-points) on 16 vCPUs (AMD EPYC), summing to 13 min.", "r²SCAN+rVV10 single point, 30 runs: from 23 s (10 atoms, 432 k-points) to 2.3 min (20 atoms, 216 k-points) on 16 vCPUs (AMD EPYC), summing to 34 min.", "phonopy, phonon spectrum and thermal properties from given force constants (5 atoms): 1 s on 4 vCPUs (AMD EPYC).", "phonopy, phonon density of states from given force constants (5 atoms): 1 s on 4 vCPUs (AMD EPYC).", "phonopy, phonon dispersion from given force constants (5 atoms): 1 s on 4 vCPUs (AMD EPYC).", "Together these used 12 vCPU-hours."]}}